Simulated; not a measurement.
{"formula": "MgGe2O5", "space_group": "C2/c", "property": "large polarons", "method": {"name": "r²SCAN, by Fröhlich's model and Feynman's solution of it, from the band masses, the Born charges and the vibrations at Γ", "program": "dft", "known_error": "In our tests on six simple semiconductors and halides, the electrons' coupling lay within 20% of the value that follows from measurements in five (listed by Devreese, arXiv:cond-mat/0004497) and was half of it in CuCl (whose measured phonon we took from memory), and holes, edges of d or f bands and compounds of Pb, Bi or Po weren't tested."}, "notes": ["The remaining notes are on the crystal's structure and ground state.", "The gap in r²SCAN is typically 20 to 30% too narrow, by our tests."], "caution": "Some of these results are doubtful; see the notes after them.", "values": {"electron_frohlich_coupling": null, "electron_polaron_binding_meV": null, "electron_polaron_mass_m_e": null, "hole_frohlich_coupling": null, "hole_polaron_binding_meV": null, "hole_polaron_mass_m_e": null, "mean_longitudinal_polar_phonon_meV": null}, "structure": {"cell": {"a": 6.306, "b": 8.529, "c": 6.874, "beta": 113.87}, "sites": [["Mg", "4e", 0, 0.3217, 0.25], ["Ge", "4a", 0, 0, 0], ["Ge", "4e", 0, 0.6817, 0.25], ["O", "4e", 0, 0.0837, 0.25], ["O", "8f", 0.1262, 0.2007, 0.6181], ["O", "8f", 0.1867, 0.4492, 0.9331]], "relaxed_in": "r²SCAN", "starting_structure": "a guess, made by putting other elements into another crystal's structure, and relaxing or resizing it with learned potentials"}, "ground_state": {"method": "r²SCAN", "program": "dft", "energy_above_hull_meV_per_atom": 90, "magnetic_order": "none"}, "notes_on_the_results": {"notes": ["A vibration at Γ is imaginary, at 156i cm⁻¹, so the crystal would distort. That vibration's kinetic energy is 75% O and 19% Mg. The model can't be solved with that vibration. ε∞, which doesn't depend on the vibrations, is 3.47.", "The remaining notes are on the crystal's structure and ground state.", "Another structure of this formula, one built by analogy in space group P-1, lies 56 meV per atom below the crystal."]}, "run_times": {"this_property": ["r²SCAN DFPT Γ-point phonons, permittivity and Born charges with their ground state (16 atoms, 63 k-points, further k-points of its own for the field's response): 38 s on 16 vCPUs (AMD EPYC).", "r²SCAN single point with band energies (16 atoms, 63 k-points, bands at 105 k-points): 13 s on 16 vCPUs (AMD EPYC).", "Together these used 14 vCPU-minutes."]}}